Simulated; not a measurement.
{"series": "Added O atoms in amorphous In–Ga–Zn oxides with In:Zn = 3:1", "what_changes": "Ga's share of the cations, and the rate of cooling where the members' names differ in it", "about": "These values are gathered from the members' own records, and the series may have further members that aren't given here. A pair of members is compared in the methods that have both. The methods disagree on it if two put it in opposite orders, each by more than any stated margin, and it's otherwise too close to tell if one is within that margin. Signs are counted likewise. A percentage is null where the mean size is within the margin. Agreement between methods doesn't show that they're right.", "quantities": [{"quantity": "the mean over sites of the barrier of the lowest hop found at charge −2 (the spare oxide ion moves on), in eV", "methods_and_checks": ["Plane-wave PAW DFT in our DFT code, in periodic amorphous cells of about 72 metal atoms that a learned potential quenched and r²SCAN relaxed. r²SCAN found the structures, and the hybrids are single points there. DD-PBE0 has 1/ε∞ of exact exchange, and HISS is a double range-separated hybrid. Each site is an O that was chosen at random, apart from its cell's others. \"HSE06, relaxed\" is no single point, but has each structure converged again in HSE06. At each charge DFT relaxed starting structures about the site. Where a first round of those gave a form of the wanted sort, with an even number of electrons, a learned potential proposed more. The lowest form of that sort was taken, which needn't be the lowest in the cell. Where hops were searched, it then settled, step by step, into any lower minimum that it reaches with its charge kept, either over less than 0.2 eV or, if that minimum is no hop away, by a way no higher than its lowest hop. The film wasn't annealed about it. At −2 the added O is an oxide ion like the rest, and is taken to be the one that is left over when all O are matched to the perfect film's sites by the least movement. At 0 two O are bonded, as a peroxide. The first starts lay within about 3.5 Å of the chosen O, and were followed wherever they relaxed to. The charge −1, which has one hole within 4.2 Å of the added O, was searched from their forms. A single hole counts as trapped if two atoms have at least 0.45 of its spin in r²SCAN, by Hirshfeld's moments. r²SCAN tends to spread a hole, and to distort the film too little about it. It may find none where a hybrid would, and the hybrids' single points may bind one too weakly. That, or a missed form, would make the correlation energy U too low. So a hole was also relaxed in HSE06 directly, with the metals pushed back from one O near the defect, and the spin set there. It began from r²SCAN's lowest minimum, or from the form with no hole, and r²SCAN's starts may include its result. In \"HSE06, relaxed\", levels and comparisons between sites take the lower of the two forms, unless that hole went over 4.2 Å away. Where it's over 0.1 eV the lower, those comparisons leave out the other methods' values that involve this charge, as a film's means always do. They leave out those values in every method where HSE06's hole didn't stay at the defect, and r²SCAN's lies over 0.2 eV above one that spread or went elsewhere. A hop moves the defect by over 1.5 Å, or changes which anions are bonded to each other. It keeps its charge all the way, and in r²SCAN has a barrier back of at least 0.15 eV. Ways on which the charge leaves for a band weren't aimed at, and don't count. An oxide ion often moves by pushing on the next, so any O within 3 Å of it may make that move. But where the spare's own place moves no more than 1.5 Å, it's called a rearrangement, and isn't ranked among the ion's hops. A peroxide's paths were searched without spin, so a lower one on which its two holes part would be missed. A hop's barrier is r²SCAN's highest saddle over the start, with no zero-point energy or correction for images. Where it has several, those within 0.1 eV of that one were tested too, and some lower ones, as where its prefactor is large. So was every saddle at which a peroxide's bond is over 1.6 Å long, or shared with a third O, as the hybrids raise those. Its rate adds the waiting time over any of them that lengthens the wait by a quarter or more in some method. An untested one may still be the slowest. A rate is along that one way, and counts no time in any minimum but the start. A hop's end may fall further. A single hop may be undone, so these aren't the activation energies of diffusion. A hop is a site's lowest of its sort in r²SCAN, even where the defect would sooner ionise. A site has no value where none of that sort was converged, and may have none where its search suggests a lower one, so those that have one needn't be typical. Nor has it one in a method in which the hop is shallow, with a filled level at its start or a counted saddle over the conduction edge or within 0.3 eV of it. Of a site's hops that end with the same sort of bonds among anions, only the lowest counts, and none does where a lower way was left unjoined. Two sites that lead to one form and hop count once. The methods share their sites, so they can agree on a difference that is only the sites' scatter. At 14 sites of seven such defects in two compositions, r²SCAN's search was repeated with about twice the starts and paths. Two, of F and Cl in an O's place, found lower starts and hadn't ended. Of the others' 14 lowest barriers, eight stayed within 0.05 eV, and six fell, by 3 to 23%, so a lower hop is often missed. Converged again in cells four times as large, in r²SCAN at the lower cutoff, 13 barriers moved by 0.06 eV (root mean square; 4% of their mean), and one of them by about 20%. Another, which moves 26 atoms, didn't converge there. At the same structures, 94 r²SCAN barriers, none of them O₂'s, differed in VASP by 0.05 eV (root mean square; 4% of their mean), and the oxide ion's by 9%. Against the RPA at the same structures, 131 barriers of F, Cl, N₂ and the oxide ion differed by 8% in r²SCAN, 4% in HSE06, 5% in DD-PBE0 and 14% in HISS (root mean squares, over their mean of 1.3 eV). But 31 of a peroxide were on average 5% under the RPA's in r²SCAN, and 28% over it in HSE06, 33% in DD-PBE0 and 55% in HISS. These defects' prefactors weren't tested, and nor was the harmonic approximation. We know of no measured barrier or rate that is surely this defect's, so these values are unchecked."], "members": [{"member": "In:Ga:Zn = 3:1:1, cooled at 10 K/ps", "note": "Over 15 of 16 sites, with a standard error of about 0.10. At 10 of them, in some method and with electrons at the conduction edge, the defect may sooner change its charge.", "r²SCAN": 0.88, "HSE06": 0.9, "DD-PBE0": 0.91, "HISS": 0.96, "HSE06, relaxed": 0.9}, {"member": "In:Ga:Zn = 3:2:1, cooled at 10 K/ps", "note": "Over 12 of 16 sites, with a standard error of about 0.11. At 4 of them, in some method and with electrons at the conduction edge, the defect may sooner change its charge.", "r²SCAN": 0.79, "HSE06": 0.84, "DD-PBE0": 0.85, "HISS": 0.92, "HSE06, relaxed": 0.83}], "agreement": {"margin": 0.15, "all methods": {"on_each_member's_sign": {"agree": 2, "disagree": 0}, "on_each_pair's_order": {"agree": 0, "disagree": 0, "too_close_to_tell": 1}}, "HSE06 against r²SCAN": {"on_each_member's_sign": {"agree": 2, "disagree": 0}, "on_each_pair's_order": {"agree": 0, "disagree": 0, "too_close_to_tell": 1}, "mean_difference": 0.035, "mean_absolute_difference_as_percent_of_the_mean_size": 4.2, "mean_absolute_difference_in_changes_between_members_as_percent_of_their_mean_size": null}, "DD-PBE0 against r²SCAN": {"on_each_member's_sign": {"agree": 2, "disagree": 0}, "on_each_pair's_order": {"agree": 0, "disagree": 0, "too_close_to_tell": 1}, "mean_difference": 0.045, "mean_absolute_difference_as_percent_of_the_mean_size": 5.4, "mean_absolute_difference_in_changes_between_members_as_percent_of_their_mean_size": null}, "HISS against r²SCAN": {"on_each_member's_sign": {"agree": 2, "disagree": 0}, "on_each_pair's_order": {"agree": 0, "disagree": 0, "too_close_to_tell": 1}, "mean_difference": 0.105, "mean_absolute_difference_as_percent_of_the_mean_size": 12.6, "mean_absolute_difference_in_changes_between_members_as_percent_of_their_mean_size": null}, "HSE06, relaxed against r²SCAN": {"on_each_member's_sign": {"agree": 2, "disagree": 0}, "on_each_pair's_order": {"agree": 0, "disagree": 0, "too_close_to_tell": 1}, "mean_difference": 0.03, "mean_absolute_difference_as_percent_of_the_mean_size": 3.6, "mean_absolute_difference_in_changes_between_members_as_percent_of_their_mean_size": null}}}, {"quantity": "the mean over sites of log10 of the rate per second of the lowest hop found at charge −2 (the spare oxide ion moves on), at 400 °C", "methods_and_checks": ["Plane-wave PAW DFT in our DFT code, in periodic amorphous cells of about 72 metal atoms that a learned potential quenched and r²SCAN relaxed. r²SCAN found the structures, and the hybrids are single points there. DD-PBE0 has 1/ε∞ of exact exchange, and HISS is a double range-separated hybrid. Each site is an O that was chosen at random, apart from its cell's others. \"HSE06, relaxed\" is no single point, but has each structure converged again in HSE06. At each charge DFT relaxed starting structures about the site. Where a first round of those gave a form of the wanted sort, with an even number of electrons, a learned potential proposed more. The lowest form of that sort was taken, which needn't be the lowest in the cell. Where hops were searched, it then settled, step by step, into any lower minimum that it reaches with its charge kept, either over less than 0.2 eV or, if that minimum is no hop away, by a way no higher than its lowest hop. The film wasn't annealed about it. At −2 the added O is an oxide ion like the rest, and is taken to be the one that is left over when all O are matched to the perfect film's sites by the least movement. At 0 two O are bonded, as a peroxide. The first starts lay within about 3.5 Å of the chosen O, and were followed wherever they relaxed to. The charge −1, which has one hole within 4.2 Å of the added O, was searched from their forms. A single hole counts as trapped if two atoms have at least 0.45 of its spin in r²SCAN, by Hirshfeld's moments. r²SCAN tends to spread a hole, and to distort the film too little about it. It may find none where a hybrid would, and the hybrids' single points may bind one too weakly. That, or a missed form, would make the correlation energy U too low. So a hole was also relaxed in HSE06 directly, with the metals pushed back from one O near the defect, and the spin set there. It began from r²SCAN's lowest minimum, or from the form with no hole, and r²SCAN's starts may include its result. In \"HSE06, relaxed\", levels and comparisons between sites take the lower of the two forms, unless that hole went over 4.2 Å away. Where it's over 0.1 eV the lower, those comparisons leave out the other methods' values that involve this charge, as a film's means always do. They leave out those values in every method where HSE06's hole didn't stay at the defect, and r²SCAN's lies over 0.2 eV above one that spread or went elsewhere. A hop moves the defect by over 1.5 Å, or changes which anions are bonded to each other. It keeps its charge all the way, and in r²SCAN has a barrier back of at least 0.15 eV. Ways on which the charge leaves for a band weren't aimed at, and don't count. An oxide ion often moves by pushing on the next, so any O within 3 Å of it may make that move. But where the spare's own place moves no more than 1.5 Å, it's called a rearrangement, and isn't ranked among the ion's hops. A peroxide's paths were searched without spin, so a lower one on which its two holes part would be missed. A hop's barrier is r²SCAN's highest saddle over the start, with no zero-point energy or correction for images. Where it has several, those within 0.1 eV of that one were tested too, and some lower ones, as where its prefactor is large. So was every saddle at which a peroxide's bond is over 1.6 Å long, or shared with a third O, as the hybrids raise those. Its rate adds the waiting time over any of them that lengthens the wait by a quarter or more in some method. An untested one may still be the slowest. A rate is along that one way, and counts no time in any minimum but the start. A hop's end may fall further. A single hop may be undone, so these aren't the activation energies of diffusion. A hop is a site's lowest of its sort in r²SCAN, even where the defect would sooner ionise. A site has no value where none of that sort was converged, and may have none where its search suggests a lower one, so those that have one needn't be typical. Nor has it one in a method in which the hop is shallow, with a filled level at its start or a counted saddle over the conduction edge or within 0.3 eV of it. Of a site's hops that end with the same sort of bonds among anions, only the lowest counts, and none does where a lower way was left unjoined. Rates are from harmonic transition-state theory with quantum modes and no thermal expansion, times Skodje and Truhlar's tunnelling factor for a parabolic barrier. A prefactor is one saddle's rate divided by exp(−barrier/kT), so it includes the zero-point energy, which the barrier leaves out. Every method's rate has r²SCAN's prefactor, in which any other mode within 15 cm⁻¹ of zero counts as 15. Two sites that lead to one form and hop count once. The methods share their sites, so they can agree on a difference that is only the sites' scatter. At 14 sites of seven such defects in two compositions, r²SCAN's search was repeated with about twice the starts and paths. Two, of F and Cl in an O's place, found lower starts and hadn't ended. Of the others' 14 lowest barriers, eight stayed within 0.05 eV, and six fell, by 3 to 23%, so a lower hop is often missed. Converged again in cells four times as large, in r²SCAN at the lower cutoff, 13 barriers moved by 0.06 eV (root mean square; 4% of their mean), and one of them by about 20%. Another, which moves 26 atoms, didn't converge there. At the same structures, 94 r²SCAN barriers, none of them O₂'s, differed in VASP by 0.05 eV (root mean square; 4% of their mean), and the oxide ion's by 9%. Against the RPA at the same structures, 131 barriers of F, Cl, N₂ and the oxide ion differed by 8% in r²SCAN, 4% in HSE06, 5% in DD-PBE0 and 14% in HISS (root mean squares, over their mean of 1.3 eV). But 31 of a peroxide were on average 5% under the RPA's in r²SCAN, and 28% over it in HSE06, 33% in DD-PBE0 and 55% in HISS. These defects' prefactors weren't tested, and nor was the harmonic approximation. We know of no measured barrier or rate that is surely this defect's, so these values are unchecked."], "members": [{"member": "In:Ga:Zn = 3:1:1, cooled at 10 K/ps", "note": "Over 15 of 16 sites, with a standard error of about 0.70. At 10 of them, in some method and with electrons at the conduction edge, the defect may sooner change its charge.", "r²SCAN": 6.4, "HSE06": 6.2, "DD-PBE0": 6.2, "HISS": 5.8, "HSE06, relaxed": 6.2}, {"member": "In:Ga:Zn = 3:2:1, cooled at 10 K/ps", "note": "Over 12 of 16 sites, with a standard error of about 0.69. At 4 of them, in some method and with electrons at the conduction edge, the defect may sooner change its charge.", "r²SCAN": 7.0, "HSE06": 6.6, "DD-PBE0": 6.6, "HISS": 6.0, "HSE06, relaxed": 6.7}], "agreement": {"margin": 0.99, "all methods": {"on_each_member's_sign": {"agree": 2, "disagree": 0}, "on_each_pair's_order": {"agree": 0, "disagree": 0, "too_close_to_tell": 1}}, "HSE06 against r²SCAN": {"on_each_member's_sign": {"agree": 2, "disagree": 0}, "on_each_pair's_order": {"agree": 0, "disagree": 0, "too_close_to_tell": 1}, "mean_difference": -0.3, "mean_absolute_difference_as_percent_of_the_mean_size": 4.5, "mean_absolute_difference_in_changes_between_members_as_percent_of_their_mean_size": null}, "DD-PBE0 against r²SCAN": {"on_each_member's_sign": {"agree": 2, "disagree": 0}, "on_each_pair's_order": {"agree": 0, "disagree": 0, "too_close_to_tell": 1}, "mean_difference": -0.3, "mean_absolute_difference_as_percent_of_the_mean_size": 4.5, "mean_absolute_difference_in_changes_between_members_as_percent_of_their_mean_size": null}, "HISS against r²SCAN": {"on_each_member's_sign": {"agree": 2, "disagree": 0}, "on_each_pair's_order": {"agree": 0, "disagree": 0, "too_close_to_tell": 1}, "mean_difference": -0.8, "mean_absolute_difference_as_percent_of_the_mean_size": 11.9, "mean_absolute_difference_in_changes_between_members_as_percent_of_their_mean_size": null}, "HSE06, relaxed against r²SCAN": {"on_each_member's_sign": {"agree": 2, "disagree": 0}, "on_each_pair's_order": {"agree": 0, "disagree": 0, "too_close_to_tell": 1}, "mean_difference": -0.25, "mean_absolute_difference_as_percent_of_the_mean_size": 3.7, "mean_absolute_difference_in_changes_between_members_as_percent_of_their_mean_size": null}}}, {"quantity": "the mean over sites of the barrier of the lowest hop found at charge 0 (the O–O bond passes to another pair of O), in eV", "methods_and_checks": ["Plane-wave PAW DFT in our DFT code, in periodic amorphous cells of about 72 metal atoms that a learned potential quenched and r²SCAN relaxed. r²SCAN found the structures, and the hybrids are single points there. DD-PBE0 has 1/ε∞ of exact exchange, and HISS is a double range-separated hybrid. Each site is an O that was chosen at random, apart from its cell's others. \"HSE06, relaxed\" is no single point, but has each structure converged again in HSE06. At each charge DFT relaxed starting structures about the site. Where a first round of those gave a form of the wanted sort, with an even number of electrons, a learned potential proposed more. The lowest form of that sort was taken, which needn't be the lowest in the cell. Where hops were searched, it then settled, step by step, into any lower minimum that it reaches with its charge kept, either over less than 0.2 eV or, if that minimum is no hop away, by a way no higher than its lowest hop. The film wasn't annealed about it. At −2 the added O is an oxide ion like the rest, and is taken to be the one that is left over when all O are matched to the perfect film's sites by the least movement. At 0 two O are bonded, as a peroxide. The first starts lay within about 3.5 Å of the chosen O, and were followed wherever they relaxed to. The charge −1, which has one hole within 4.2 Å of the added O, was searched from their forms. A single hole counts as trapped if two atoms have at least 0.45 of its spin in r²SCAN, by Hirshfeld's moments. r²SCAN tends to spread a hole, and to distort the film too little about it. It may find none where a hybrid would, and the hybrids' single points may bind one too weakly. That, or a missed form, would make the correlation energy U too low. So a hole was also relaxed in HSE06 directly, with the metals pushed back from one O near the defect, and the spin set there. It began from r²SCAN's lowest minimum, or from the form with no hole, and r²SCAN's starts may include its result. In \"HSE06, relaxed\", levels and comparisons between sites take the lower of the two forms, unless that hole went over 4.2 Å away. Where it's over 0.1 eV the lower, those comparisons leave out the other methods' values that involve this charge, as a film's means always do. They leave out those values in every method where HSE06's hole didn't stay at the defect, and r²SCAN's lies over 0.2 eV above one that spread or went elsewhere. A hop moves the defect by over 1.5 Å, or changes which anions are bonded to each other. It keeps its charge all the way, and in r²SCAN has a barrier back of at least 0.15 eV. Ways on which the charge leaves for a band weren't aimed at, and don't count. An oxide ion often moves by pushing on the next, so any O within 3 Å of it may make that move. But where the spare's own place moves no more than 1.5 Å, it's called a rearrangement, and isn't ranked among the ion's hops. A peroxide's paths were searched without spin, so a lower one on which its two holes part would be missed. A hop's barrier is r²SCAN's highest saddle over the start, with no zero-point energy or correction for images. Where it has several, those within 0.1 eV of that one were tested too, and some lower ones, as where its prefactor is large. So was every saddle at which a peroxide's bond is over 1.6 Å long, or shared with a third O, as the hybrids raise those. Its rate adds the waiting time over any of them that lengthens the wait by a quarter or more in some method. An untested one may still be the slowest. A rate is along that one way, and counts no time in any minimum but the start. A hop's end may fall further. A single hop may be undone, so these aren't the activation energies of diffusion. A hop is a site's lowest of its sort in r²SCAN, even where the defect would sooner ionise. A site has no value where none of that sort was converged, and may have none where its search suggests a lower one, so those that have one needn't be typical. Nor has it one in a method in which the hop is shallow, with a filled level at its start or a counted saddle over the conduction edge or within 0.3 eV of it. Of a site's hops that end with the same sort of bonds among anions, only the lowest counts, and none does where a lower way was left unjoined. Two sites that lead to one form and hop count once. The methods share their sites, so they can agree on a difference that is only the sites' scatter. At 14 sites of seven such defects in two compositions, r²SCAN's search was repeated with about twice the starts and paths. Two, of F and Cl in an O's place, found lower starts and hadn't ended. Of the others' 14 lowest barriers, eight stayed within 0.05 eV, and six fell, by 3 to 23%, so a lower hop is often missed. Converged again in cells four times as large, in r²SCAN at the lower cutoff, 13 barriers moved by 0.06 eV (root mean square; 4% of their mean), and one of them by about 20%. Another, which moves 26 atoms, didn't converge there. At the same structures, 94 r²SCAN barriers, none of them O₂'s, differed in VASP by 0.05 eV (root mean square; 4% of their mean), and the oxide ion's by 9%. Against the RPA at the same structures, 131 barriers of F, Cl, N₂ and the oxide ion differed by 8% in r²SCAN, 4% in HSE06, 5% in DD-PBE0 and 14% in HISS (root mean squares, over their mean of 1.3 eV). But 31 of a peroxide were on average 5% under the RPA's in r²SCAN, and 28% over it in HSE06, 33% in DD-PBE0 and 55% in HISS. These defects' prefactors weren't tested, and nor was the harmonic approximation. We know of no measured barrier or rate that is surely this defect's, so these values are unchecked."], "members": [{"member": "In:Ga:Zn = 3:1:1, cooled at 10 K/ps", "note": "Over 16 of 16 sites, with a standard error of about 0.06. At 16 of them, in some method and with electrons at the conduction edge, the defect may sooner change its charge.", "r²SCAN": 1.03, "HSE06": 1.42, "DD-PBE0": 1.45, "HISS": 1.75, "HSE06, relaxed": 1.42}, {"member": "In:Ga:Zn = 3:2:1, cooled at 10 K/ps", "note": "Over 16 of 16 sites, with a standard error of about 0.07. At 16 of them, in some method and with electrons at the conduction edge, the defect may sooner change its charge.", "r²SCAN": 1.06, "HSE06": 1.45, "DD-PBE0": 1.5, "HISS": 1.78, "HSE06, relaxed": 1.46}], "agreement": {"margin": 0.11, "all methods": {"on_each_member's_sign": {"agree": 2, "disagree": 0}, "on_each_pair's_order": {"agree": 0, "disagree": 0, "too_close_to_tell": 1}}, "HSE06 against r²SCAN": {"on_each_member's_sign": {"agree": 2, "disagree": 0}, "on_each_pair's_order": {"agree": 0, "disagree": 0, "too_close_to_tell": 1}, "mean_difference": 0.39, "mean_absolute_difference_as_percent_of_the_mean_size": 37.3, "mean_absolute_difference_in_changes_between_members_as_percent_of_their_mean_size": null}, "DD-PBE0 against r²SCAN": {"on_each_member's_sign": {"agree": 2, "disagree": 0}, "on_each_pair's_order": {"agree": 0, "disagree": 0, "too_close_to_tell": 1}, "mean_difference": 0.43, "mean_absolute_difference_as_percent_of_the_mean_size": 41.1, "mean_absolute_difference_in_changes_between_members_as_percent_of_their_mean_size": null}, "HISS against r²SCAN": {"on_each_member's_sign": {"agree": 2, "disagree": 0}, "on_each_pair's_order": {"agree": 0, "disagree": 0, "too_close_to_tell": 1}, "mean_difference": 0.72, "mean_absolute_difference_as_percent_of_the_mean_size": 68.9, "mean_absolute_difference_in_changes_between_members_as_percent_of_their_mean_size": null}, "HSE06, relaxed against r²SCAN": {"on_each_member's_sign": {"agree": 2, "disagree": 0}, "on_each_pair's_order": {"agree": 0, "disagree": 0, "too_close_to_tell": 1}, "mean_difference": 0.395, "mean_absolute_difference_as_percent_of_the_mean_size": 37.8, "mean_absolute_difference_in_changes_between_members_as_percent_of_their_mean_size": null}}}, {"quantity": "the mean over sites of log10 of the rate per second of the lowest hop found at charge 0 (the O–O bond passes to another pair of O), at 400 °C", "methods_and_checks": ["Plane-wave PAW DFT in our DFT code, in periodic amorphous cells of about 72 metal atoms that a learned potential quenched and r²SCAN relaxed. r²SCAN found the structures, and the hybrids are single points there. DD-PBE0 has 1/ε∞ of exact exchange, and HISS is a double range-separated hybrid. Each site is an O that was chosen at random, apart from its cell's others. \"HSE06, relaxed\" is no single point, but has each structure converged again in HSE06. At each charge DFT relaxed starting structures about the site. Where a first round of those gave a form of the wanted sort, with an even number of electrons, a learned potential proposed more. The lowest form of that sort was taken, which needn't be the lowest in the cell. Where hops were searched, it then settled, step by step, into any lower minimum that it reaches with its charge kept, either over less than 0.2 eV or, if that minimum is no hop away, by a way no higher than its lowest hop. The film wasn't annealed about it. At −2 the added O is an oxide ion like the rest, and is taken to be the one that is left over when all O are matched to the perfect film's sites by the least movement. At 0 two O are bonded, as a peroxide. The first starts lay within about 3.5 Å of the chosen O, and were followed wherever they relaxed to. The charge −1, which has one hole within 4.2 Å of the added O, was searched from their forms. A single hole counts as trapped if two atoms have at least 0.45 of its spin in r²SCAN, by Hirshfeld's moments. r²SCAN tends to spread a hole, and to distort the film too little about it. It may find none where a hybrid would, and the hybrids' single points may bind one too weakly. That, or a missed form, would make the correlation energy U too low. So a hole was also relaxed in HSE06 directly, with the metals pushed back from one O near the defect, and the spin set there. It began from r²SCAN's lowest minimum, or from the form with no hole, and r²SCAN's starts may include its result. In \"HSE06, relaxed\", levels and comparisons between sites take the lower of the two forms, unless that hole went over 4.2 Å away. Where it's over 0.1 eV the lower, those comparisons leave out the other methods' values that involve this charge, as a film's means always do. They leave out those values in every method where HSE06's hole didn't stay at the defect, and r²SCAN's lies over 0.2 eV above one that spread or went elsewhere. A hop moves the defect by over 1.5 Å, or changes which anions are bonded to each other. It keeps its charge all the way, and in r²SCAN has a barrier back of at least 0.15 eV. Ways on which the charge leaves for a band weren't aimed at, and don't count. An oxide ion often moves by pushing on the next, so any O within 3 Å of it may make that move. But where the spare's own place moves no more than 1.5 Å, it's called a rearrangement, and isn't ranked among the ion's hops. A peroxide's paths were searched without spin, so a lower one on which its two holes part would be missed. A hop's barrier is r²SCAN's highest saddle over the start, with no zero-point energy or correction for images. Where it has several, those within 0.1 eV of that one were tested too, and some lower ones, as where its prefactor is large. So was every saddle at which a peroxide's bond is over 1.6 Å long, or shared with a third O, as the hybrids raise those. Its rate adds the waiting time over any of them that lengthens the wait by a quarter or more in some method. An untested one may still be the slowest. A rate is along that one way, and counts no time in any minimum but the start. A hop's end may fall further. A single hop may be undone, so these aren't the activation energies of diffusion. A hop is a site's lowest of its sort in r²SCAN, even where the defect would sooner ionise. A site has no value where none of that sort was converged, and may have none where its search suggests a lower one, so those that have one needn't be typical. Nor has it one in a method in which the hop is shallow, with a filled level at its start or a counted saddle over the conduction edge or within 0.3 eV of it. Of a site's hops that end with the same sort of bonds among anions, only the lowest counts, and none does where a lower way was left unjoined. Rates are from harmonic transition-state theory with quantum modes and no thermal expansion, times Skodje and Truhlar's tunnelling factor for a parabolic barrier. A prefactor is one saddle's rate divided by exp(−barrier/kT), so it includes the zero-point energy, which the barrier leaves out. Every method's rate has r²SCAN's prefactor, in which any other mode within 15 cm⁻¹ of zero counts as 15. Two sites that lead to one form and hop count once. The methods share their sites, so they can agree on a difference that is only the sites' scatter. At 14 sites of seven such defects in two compositions, r²SCAN's search was repeated with about twice the starts and paths. Two, of F and Cl in an O's place, found lower starts and hadn't ended. Of the others' 14 lowest barriers, eight stayed within 0.05 eV, and six fell, by 3 to 23%, so a lower hop is often missed. Converged again in cells four times as large, in r²SCAN at the lower cutoff, 13 barriers moved by 0.06 eV (root mean square; 4% of their mean), and one of them by about 20%. Another, which moves 26 atoms, didn't converge there. At the same structures, 94 r²SCAN barriers, none of them O₂'s, differed in VASP by 0.05 eV (root mean square; 4% of their mean), and the oxide ion's by 9%. Against the RPA at the same structures, 131 barriers of F, Cl, N₂ and the oxide ion differed by 8% in r²SCAN, 4% in HSE06, 5% in DD-PBE0 and 14% in HISS (root mean squares, over their mean of 1.3 eV). But 31 of a peroxide were on average 5% under the RPA's in r²SCAN, and 28% over it in HSE06, 33% in DD-PBE0 and 55% in HISS. These defects' prefactors weren't tested, and nor was the harmonic approximation. We know of no measured barrier or rate that is surely this defect's, so these values are unchecked."], "members": [{"member": "In:Ga:Zn = 3:1:1, cooled at 10 K/ps", "note": "Over 16 of 16 sites, with a standard error of about 0.43. At 16 of them, in some method and with electrons at the conduction edge, the defect may sooner change its charge.", "r²SCAN": 5.9, "HSE06": 3.0, "DD-PBE0": 2.8, "HISS": 0.5, "HSE06, relaxed": 3.0}, {"member": "In:Ga:Zn = 3:2:1, cooled at 10 K/ps", "note": "Over 16 of 16 sites, with a standard error of about 0.52. At 16 of them, in some method and with electrons at the conduction edge, the defect may sooner change its charge.", "r²SCAN": 5.4, "HSE06": 2.4, "DD-PBE0": 2.1, "HISS": 0.0, "HSE06, relaxed": 2.4}], "agreement": {"margin": 0.74, "all methods": {"on_each_member's_sign": {"agree": 0, "disagree": 0, "too_close_to_tell": 2}, "on_each_pair's_order": {"agree": 0, "disagree": 0, "too_close_to_tell": 1}}, "HSE06 against r²SCAN": {"on_each_member's_sign": {"agree": 2, "disagree": 0}, "on_each_pair's_order": {"agree": 0, "disagree": 0, "too_close_to_tell": 1}, "mean_difference": -2.95, "mean_absolute_difference_as_percent_of_the_mean_size": 52.2, "mean_absolute_difference_in_changes_between_members_as_percent_of_their_mean_size": null}, "DD-PBE0 against r²SCAN": {"on_each_member's_sign": {"agree": 2, "disagree": 0}, "on_each_pair's_order": {"agree": 0, "disagree": 0, "too_close_to_tell": 1}, "mean_difference": -3.2, "mean_absolute_difference_as_percent_of_the_mean_size": 56.6, "mean_absolute_difference_in_changes_between_members_as_percent_of_their_mean_size": null}, "HISS against r²SCAN": {"on_each_member's_sign": {"agree": 0, "disagree": 0, "too_close_to_tell": 2}, "on_each_pair's_order": {"agree": 0, "disagree": 0, "too_close_to_tell": 1}, "mean_difference": -5.4, "mean_absolute_difference_as_percent_of_the_mean_size": 95.6, "mean_absolute_difference_in_changes_between_members_as_percent_of_their_mean_size": null}, "HSE06, relaxed against r²SCAN": {"on_each_member's_sign": {"agree": 2, "disagree": 0}, "on_each_pair's_order": {"agree": 0, "disagree": 0, "too_close_to_tell": 1}, "mean_difference": -2.95, "mean_absolute_difference_as_percent_of_the_mean_size": 52.2, "mean_absolute_difference_in_changes_between_members_as_percent_of_their_mean_size": null}}}, {"quantity": "the mean over sites of the level (0/−2) from the conduction edge, in eV", "methods_and_checks": ["Plane-wave PAW DFT in our DFT code, in periodic amorphous cells of about 72 metal atoms that a learned potential quenched and r²SCAN relaxed. r²SCAN found the structures, and the hybrids are single points there. DD-PBE0 has 1/ε∞ of exact exchange, and HISS is a double range-separated hybrid. Each site is an O that was chosen at random, apart from its cell's others. \"HSE06, relaxed\" is no single point, but has each structure converged again in HSE06. At each charge DFT relaxed starting structures about the site. Where a first round of those gave a form of the wanted sort, with an even number of electrons, a learned potential proposed more. The lowest form of that sort was taken, which needn't be the lowest in the cell. Where hops were searched, it then settled, step by step, into any lower minimum that it reaches with its charge kept, either over less than 0.2 eV or, if that minimum is no hop away, by a way no higher than its lowest hop. The film wasn't annealed about it. At −2 the added O is an oxide ion like the rest, and is taken to be the one that is left over when all O are matched to the perfect film's sites by the least movement. At 0 two O are bonded, as a peroxide. The first starts lay within about 3.5 Å of the chosen O, and were followed wherever they relaxed to. The charge −1, which has one hole within 4.2 Å of the added O, was searched from their forms. A single hole counts as trapped if two atoms have at least 0.45 of its spin in r²SCAN, by Hirshfeld's moments. r²SCAN tends to spread a hole, and to distort the film too little about it. It may find none where a hybrid would, and the hybrids' single points may bind one too weakly. That, or a missed form, would make the correlation energy U too low. So a hole was also relaxed in HSE06 directly, with the metals pushed back from one O near the defect, and the spin set there. It began from r²SCAN's lowest minimum, or from the form with no hole, and r²SCAN's starts may include its result. In \"HSE06, relaxed\", levels and comparisons between sites take the lower of the two forms, unless that hole went over 4.2 Å away. Where it's over 0.1 eV the lower, those comparisons leave out the other methods' values that involve this charge, as a film's means always do. They leave out those values in every method where HSE06's hole didn't stay at the defect, and r²SCAN's lies over 0.2 eV above one that spread or went elsewhere. A formation energy has the Fermi level at the same method's conduction edge, counts O from ½O₂ at rest, and has Kumagai and Oba's correction for a charge's images. A level (q/q′) is the Fermi level at which those charges' lowest forms tie. Unless they say otherwise, levels are counted from the same method's conduction edge in the perfect cell, with its atoms at rest, so a positive one is in the band. The valence edge is that cell's highest filled level, and a level under it means that the holes would rather be in the band. Two charges' forms may lie at different places, and what is calculated from both then includes the energy of that move. A site that has no such form, as one that traps nothing, has no value. Two sites that lead to one form count once. The methods share their sites, so they can agree on a difference that is only the sites' scatter. At 30 sites of ten such defects in three compositions, r²SCAN's search was repeated with up to twice the starts and other random shakes. Of their 55 forms, 51 kept their energy within 0.05 eV. The other four differed by 0.3 to 0.5 eV (20 to 35% of r²SCAN's mean gap), two each way, so a search can miss a lower form. In cells four times as large, relaxed again in r²SCAN at the lower cutoff and with no new search, 55 formation energies moved by 0.13 eV, and 39 levels by 0.12 (root mean squares; both about 9% of that gap). Those of charged added O, of two holes and of two trapped electrons moved by up to 0.5. At the same structures, 16 r²SCAN levels differed in VASP by 0.04 eV, and 47 formation energies by 0.08 (root mean squares; 3 and 6% of that gap). From each method's conduction edge, 27 two-electron levels of added O, and of N, F or Cl in an O's place, lay on average 0.60 eV higher in r²SCAN than in the RPA with G₀W₀'s edge, and 0.42 higher in HSE06 (20 and 14% of G₀W₀'s gap). DD-PBE0's and HISS's differed from the RPA's by 2 and 4% of it (root mean squares). No energy or level of this defect in an amorphous film was compared with a measurement, so those and their trends with composition are unchecked. We found no sound measured energy of a peroxide of In, Ga or Zn. In crystals, the enthalpies of making Li₂O₂, SrO₂ and BaO₂ from their metals' oxides and O₂ were compared with measured ones, at 298 K and with r²SCAN's harmonic modes. HSE06's were too high by 0.29 eV for each added O (a root mean square; 49% of their size), which misses our bar of 0.2 eV, DD-PBE0's by 49%, HISS's by 41% and r²SCAN's by 27%. HSE06's changes between metals were off by 17% of the measured changes, within our bar of 50%. HSE06's gap of amorphous InGaZnO₄ is 21% under measured ones, and DD-PBE0's and HISS's are 8 to 9% over."], "members": [{"member": "In:Ga:Zn = 3:1:1, cooled at 10 K/ps", "note": "Over 16 of 16 sites, with a standard error of about 0.05. Hops were searched at 16 sites, which lets a form settle lower.", "r²SCAN": -0.51, "HSE06": -0.63, "DD-PBE0": -0.97, "HISS": -1.03, "HSE06, relaxed": -0.67}, {"member": "In:Ga:Zn = 3:2:1, cooled at 10 K/ps", "note": "Over 16 of 16 sites, with a standard error of about 0.05. Hops were searched at 16 sites, which lets a form settle lower.", "r²SCAN": -0.71, "HSE06": -0.85, "DD-PBE0": -1.23, "HISS": -1.29, "HSE06, relaxed": -0.89}], "agreement": {"margin": 0.08, "all methods": {"on_each_member's_sign": {"agree": 2, "disagree": 0}, "on_each_pair's_order": {"agree": 1, "disagree": 0}}, "HSE06 against r²SCAN": {"on_each_member's_sign": {"agree": 2, "disagree": 0}, "on_each_pair's_order": {"agree": 1, "disagree": 0}, "mean_difference": -0.13, "mean_absolute_difference_as_percent_of_the_mean_size": 21.3, "mean_absolute_difference_in_changes_between_members_as_percent_of_their_mean_size": 10.0}, "DD-PBE0 against r²SCAN": {"on_each_member's_sign": {"agree": 2, "disagree": 0}, "on_each_pair's_order": {"agree": 1, "disagree": 0}, "mean_difference": -0.49, "mean_absolute_difference_as_percent_of_the_mean_size": 80.3, "mean_absolute_difference_in_changes_between_members_as_percent_of_their_mean_size": 30.0}, "HISS against r²SCAN": {"on_each_member's_sign": {"agree": 2, "disagree": 0}, "on_each_pair's_order": {"agree": 1, "disagree": 0}, "mean_difference": -0.55, "mean_absolute_difference_as_percent_of_the_mean_size": 90.2, "mean_absolute_difference_in_changes_between_members_as_percent_of_their_mean_size": 30.0}, "HSE06, relaxed against r²SCAN": {"on_each_member's_sign": {"agree": 2, "disagree": 0}, "on_each_pair's_order": {"agree": 1, "disagree": 0}, "mean_difference": -0.17, "mean_absolute_difference_as_percent_of_the_mean_size": 27.9, "mean_absolute_difference_in_changes_between_members_as_percent_of_their_mean_size": 10.0}}}, {"quantity": "the mean over sites of the level (0/−1) from the conduction edge, in eV", "methods_and_checks": ["Plane-wave PAW DFT in our DFT code, in periodic amorphous cells of about 72 metal atoms that a learned potential quenched and r²SCAN relaxed. r²SCAN found the structures, and the hybrids are single points there. DD-PBE0 has 1/ε∞ of exact exchange, and HISS is a double range-separated hybrid. Each site is an O that was chosen at random, apart from its cell's others. \"HSE06, relaxed\" is no single point, but has each structure converged again in HSE06. At each charge DFT relaxed starting structures about the site. Where a first round of those gave a form of the wanted sort, with an even number of electrons, a learned potential proposed more. The lowest form of that sort was taken, which needn't be the lowest in the cell. Where hops were searched, it then settled, step by step, into any lower minimum that it reaches with its charge kept, either over less than 0.2 eV or, if that minimum is no hop away, by a way no higher than its lowest hop. The film wasn't annealed about it. At −2 the added O is an oxide ion like the rest, and is taken to be the one that is left over when all O are matched to the perfect film's sites by the least movement. At 0 two O are bonded, as a peroxide. The first starts lay within about 3.5 Å of the chosen O, and were followed wherever they relaxed to. The charge −1, which has one hole within 4.2 Å of the added O, was searched from their forms. A single hole counts as trapped if two atoms have at least 0.45 of its spin in r²SCAN, by Hirshfeld's moments. r²SCAN tends to spread a hole, and to distort the film too little about it. It may find none where a hybrid would, and the hybrids' single points may bind one too weakly. That, or a missed form, would make the correlation energy U too low. So a hole was also relaxed in HSE06 directly, with the metals pushed back from one O near the defect, and the spin set there. It began from r²SCAN's lowest minimum, or from the form with no hole, and r²SCAN's starts may include its result. In \"HSE06, relaxed\", levels and comparisons between sites take the lower of the two forms, unless that hole went over 4.2 Å away. Where it's over 0.1 eV the lower, those comparisons leave out the other methods' values that involve this charge, as a film's means always do. They leave out those values in every method where HSE06's hole didn't stay at the defect, and r²SCAN's lies over 0.2 eV above one that spread or went elsewhere. A formation energy has the Fermi level at the same method's conduction edge, counts O from ½O₂ at rest, and has Kumagai and Oba's correction for a charge's images. A level (q/q′) is the Fermi level at which those charges' lowest forms tie. Unless they say otherwise, levels are counted from the same method's conduction edge in the perfect cell, with its atoms at rest, so a positive one is in the band. The valence edge is that cell's highest filled level, and a level under it means that the holes would rather be in the band. Two charges' forms may lie at different places, and what is calculated from both then includes the energy of that move. A site that has no such form, as one that traps nothing, has no value. Two sites that lead to one form count once. The methods share their sites, so they can agree on a difference that is only the sites' scatter. At 30 sites of ten such defects in three compositions, r²SCAN's search was repeated with up to twice the starts and other random shakes. Of their 55 forms, 51 kept their energy within 0.05 eV. The other four differed by 0.3 to 0.5 eV (20 to 35% of r²SCAN's mean gap), two each way, so a search can miss a lower form. In cells four times as large, relaxed again in r²SCAN at the lower cutoff and with no new search, 55 formation energies moved by 0.13 eV, and 39 levels by 0.12 (root mean squares; both about 9% of that gap). Those of charged added O, of two holes and of two trapped electrons moved by up to 0.5. At the same structures, 16 r²SCAN levels differed in VASP by 0.04 eV, and 47 formation energies by 0.08 (root mean squares; 3 and 6% of that gap). From each method's conduction edge, 27 two-electron levels of added O, and of N, F or Cl in an O's place, lay on average 0.60 eV higher in r²SCAN than in the RPA with G₀W₀'s edge, and 0.42 higher in HSE06 (20 and 14% of G₀W₀'s gap). DD-PBE0's and HISS's differed from the RPA's by 2 and 4% of it (root mean squares). No energy or level of this defect in an amorphous film was compared with a measurement, so those and their trends with composition are unchecked. We found no sound measured energy of a peroxide of In, Ga or Zn. In crystals, the enthalpies of making Li₂O₂, SrO₂ and BaO₂ from their metals' oxides and O₂ were compared with measured ones, at 298 K and with r²SCAN's harmonic modes. HSE06's were too high by 0.29 eV for each added O (a root mean square; 49% of their size), which misses our bar of 0.2 eV, DD-PBE0's by 49%, HISS's by 41% and r²SCAN's by 27%. HSE06's changes between metals were off by 17% of the measured changes, within our bar of 50%. HSE06's gap of amorphous InGaZnO₄ is 21% under measured ones, and DD-PBE0's and HISS's are 8 to 9% over."], "members": [{"member": "In:Ga:Zn = 3:1:1, cooled at 10 K/ps", "note": "Over 16 of 16 sites, with a standard error of about 0.08. Hops were searched at 16 sites, which lets a form settle lower.", "HSE06, relaxed": -0.23}, {"member": "In:Ga:Zn = 3:2:1, cooled at 10 K/ps", "note": "Over 16 of 16 sites, with a standard error of about 0.08. Hops were searched at 16 sites, which lets a form settle lower.", "HSE06, relaxed": -0.48}]}, {"quantity": "the mean over sites of the level (−1/−2) from the conduction edge, in eV", "methods_and_checks": ["Plane-wave PAW DFT in our DFT code, in periodic amorphous cells of about 72 metal atoms that a learned potential quenched and r²SCAN relaxed. r²SCAN found the structures, and the hybrids are single points there. DD-PBE0 has 1/ε∞ of exact exchange, and HISS is a double range-separated hybrid. Each site is an O that was chosen at random, apart from its cell's others. \"HSE06, relaxed\" is no single point, but has each structure converged again in HSE06. At each charge DFT relaxed starting structures about the site. Where a first round of those gave a form of the wanted sort, with an even number of electrons, a learned potential proposed more. The lowest form of that sort was taken, which needn't be the lowest in the cell. Where hops were searched, it then settled, step by step, into any lower minimum that it reaches with its charge kept, either over less than 0.2 eV or, if that minimum is no hop away, by a way no higher than its lowest hop. The film wasn't annealed about it. At −2 the added O is an oxide ion like the rest, and is taken to be the one that is left over when all O are matched to the perfect film's sites by the least movement. At 0 two O are bonded, as a peroxide. The first starts lay within about 3.5 Å of the chosen O, and were followed wherever they relaxed to. The charge −1, which has one hole within 4.2 Å of the added O, was searched from their forms. A single hole counts as trapped if two atoms have at least 0.45 of its spin in r²SCAN, by Hirshfeld's moments. r²SCAN tends to spread a hole, and to distort the film too little about it. It may find none where a hybrid would, and the hybrids' single points may bind one too weakly. That, or a missed form, would make the correlation energy U too low. So a hole was also relaxed in HSE06 directly, with the metals pushed back from one O near the defect, and the spin set there. It began from r²SCAN's lowest minimum, or from the form with no hole, and r²SCAN's starts may include its result. In \"HSE06, relaxed\", levels and comparisons between sites take the lower of the two forms, unless that hole went over 4.2 Å away. Where it's over 0.1 eV the lower, those comparisons leave out the other methods' values that involve this charge, as a film's means always do. They leave out those values in every method where HSE06's hole didn't stay at the defect, and r²SCAN's lies over 0.2 eV above one that spread or went elsewhere. A formation energy has the Fermi level at the same method's conduction edge, counts O from ½O₂ at rest, and has Kumagai and Oba's correction for a charge's images. A level (q/q′) is the Fermi level at which those charges' lowest forms tie. Unless they say otherwise, levels are counted from the same method's conduction edge in the perfect cell, with its atoms at rest, so a positive one is in the band. The valence edge is that cell's highest filled level, and a level under it means that the holes would rather be in the band. Two charges' forms may lie at different places, and what is calculated from both then includes the energy of that move. A site that has no such form, as one that traps nothing, has no value. Two sites that lead to one form count once. The methods share their sites, so they can agree on a difference that is only the sites' scatter. At 30 sites of ten such defects in three compositions, r²SCAN's search was repeated with up to twice the starts and other random shakes. Of their 55 forms, 51 kept their energy within 0.05 eV. The other four differed by 0.3 to 0.5 eV (20 to 35% of r²SCAN's mean gap), two each way, so a search can miss a lower form. In cells four times as large, relaxed again in r²SCAN at the lower cutoff and with no new search, 55 formation energies moved by 0.13 eV, and 39 levels by 0.12 (root mean squares; both about 9% of that gap). Those of charged added O, of two holes and of two trapped electrons moved by up to 0.5. At the same structures, 16 r²SCAN levels differed in VASP by 0.04 eV, and 47 formation energies by 0.08 (root mean squares; 3 and 6% of that gap). From each method's conduction edge, 27 two-electron levels of added O, and of N, F or Cl in an O's place, lay on average 0.60 eV higher in r²SCAN than in the RPA with G₀W₀'s edge, and 0.42 higher in HSE06 (20 and 14% of G₀W₀'s gap). DD-PBE0's and HISS's differed from the RPA's by 2 and 4% of it (root mean squares). No energy or level of this defect in an amorphous film was compared with a measurement, so those and their trends with composition are unchecked. We found no sound measured energy of a peroxide of In, Ga or Zn. In crystals, the enthalpies of making Li₂O₂, SrO₂ and BaO₂ from their metals' oxides and O₂ were compared with measured ones, at 298 K and with r²SCAN's harmonic modes. HSE06's were too high by 0.29 eV for each added O (a root mean square; 49% of their size), which misses our bar of 0.2 eV, DD-PBE0's by 49%, HISS's by 41% and r²SCAN's by 27%. HSE06's changes between metals were off by 17% of the measured changes, within our bar of 50%. HSE06's gap of amorphous InGaZnO₄ is 21% under measured ones, and DD-PBE0's and HISS's are 8 to 9% over."], "members": [{"member": "In:Ga:Zn = 3:1:1, cooled at 10 K/ps", "note": "Over 16 of 16 sites, with a standard error of about 0.07. Hops were searched at 16 sites, which lets a form settle lower.", "HSE06, relaxed": -1.1}, {"member": "In:Ga:Zn = 3:2:1, cooled at 10 K/ps", "note": "Over 14 of 16 sites, with a standard error of about 0.06. Hops were searched at 16 sites, which lets a form settle lower.", "HSE06, relaxed": -1.31}]}, {"quantity": "the mean over sites of the level (0/−2) over the valence edge, in eV", "methods_and_checks": ["Plane-wave PAW DFT in our DFT code, in periodic amorphous cells of about 72 metal atoms that a learned potential quenched and r²SCAN relaxed. r²SCAN found the structures, and the hybrids are single points there. DD-PBE0 has 1/ε∞ of exact exchange, and HISS is a double range-separated hybrid. Each site is an O that was chosen at random, apart from its cell's others. \"HSE06, relaxed\" is no single point, but has each structure converged again in HSE06. At each charge DFT relaxed starting structures about the site. Where a first round of those gave a form of the wanted sort, with an even number of electrons, a learned potential proposed more. The lowest form of that sort was taken, which needn't be the lowest in the cell. Where hops were searched, it then settled, step by step, into any lower minimum that it reaches with its charge kept, either over less than 0.2 eV or, if that minimum is no hop away, by a way no higher than its lowest hop. The film wasn't annealed about it. At −2 the added O is an oxide ion like the rest, and is taken to be the one that is left over when all O are matched to the perfect film's sites by the least movement. At 0 two O are bonded, as a peroxide. The first starts lay within about 3.5 Å of the chosen O, and were followed wherever they relaxed to. The charge −1, which has one hole within 4.2 Å of the added O, was searched from their forms. A single hole counts as trapped if two atoms have at least 0.45 of its spin in r²SCAN, by Hirshfeld's moments. r²SCAN tends to spread a hole, and to distort the film too little about it. It may find none where a hybrid would, and the hybrids' single points may bind one too weakly. That, or a missed form, would make the correlation energy U too low. So a hole was also relaxed in HSE06 directly, with the metals pushed back from one O near the defect, and the spin set there. It began from r²SCAN's lowest minimum, or from the form with no hole, and r²SCAN's starts may include its result. In \"HSE06, relaxed\", levels and comparisons between sites take the lower of the two forms, unless that hole went over 4.2 Å away. Where it's over 0.1 eV the lower, those comparisons leave out the other methods' values that involve this charge, as a film's means always do. They leave out those values in every method where HSE06's hole didn't stay at the defect, and r²SCAN's lies over 0.2 eV above one that spread or went elsewhere. A formation energy has the Fermi level at the same method's conduction edge, counts O from ½O₂ at rest, and has Kumagai and Oba's correction for a charge's images. A level (q/q′) is the Fermi level at which those charges' lowest forms tie. Unless they say otherwise, levels are counted from the same method's conduction edge in the perfect cell, with its atoms at rest, so a positive one is in the band. The valence edge is that cell's highest filled level, and a level under it means that the holes would rather be in the band. Two charges' forms may lie at different places, and what is calculated from both then includes the energy of that move. A site that has no such form, as one that traps nothing, has no value. Two sites that lead to one form count once. The methods share their sites, so they can agree on a difference that is only the sites' scatter. At 30 sites of ten such defects in three compositions, r²SCAN's search was repeated with up to twice the starts and other random shakes. Of their 55 forms, 51 kept their energy within 0.05 eV. The other four differed by 0.3 to 0.5 eV (20 to 35% of r²SCAN's mean gap), two each way, so a search can miss a lower form. In cells four times as large, relaxed again in r²SCAN at the lower cutoff and with no new search, 55 formation energies moved by 0.13 eV, and 39 levels by 0.12 (root mean squares; both about 9% of that gap). Those of charged added O, of two holes and of two trapped electrons moved by up to 0.5. At the same structures, 16 r²SCAN levels differed in VASP by 0.04 eV, and 47 formation energies by 0.08 (root mean squares; 3 and 6% of that gap). From each method's conduction edge, 27 two-electron levels of added O, and of N, F or Cl in an O's place, lay on average 0.60 eV higher in r²SCAN than in the RPA with G₀W₀'s edge, and 0.42 higher in HSE06 (20 and 14% of G₀W₀'s gap). DD-PBE0's and HISS's differed from the RPA's by 2 and 4% of it (root mean squares). No energy or level of this defect in an amorphous film was compared with a measurement, so those and their trends with composition are unchecked. We found no sound measured energy of a peroxide of In, Ga or Zn. In crystals, the enthalpies of making Li₂O₂, SrO₂ and BaO₂ from their metals' oxides and O₂ were compared with measured ones, at 298 K and with r²SCAN's harmonic modes. HSE06's were too high by 0.29 eV for each added O (a root mean square; 49% of their size), which misses our bar of 0.2 eV, DD-PBE0's by 49%, HISS's by 41% and r²SCAN's by 27%. HSE06's changes between metals were off by 17% of the measured changes, within our bar of 50%. HSE06's gap of amorphous InGaZnO₄ is 21% under measured ones, and DD-PBE0's and HISS's are 8 to 9% over."], "members": [{"member": "In:Ga:Zn = 3:1:1, cooled at 10 K/ps", "note": "Over 16 of 16 sites, with a standard error of about 0.05. Hops were searched at 16 sites, which lets a form settle lower.", "r²SCAN": 0.65, "HSE06": 1.59, "DD-PBE0": 2.03, "HISS": 2.09, "HSE06, relaxed": 1.63}, {"member": "In:Ga:Zn = 3:2:1, cooled at 10 K/ps", "note": "Over 16 of 16 sites, with a standard error of about 0.05. Hops were searched at 16 sites, which lets a form settle lower.", "r²SCAN": 0.62, "HSE06": 1.56, "DD-PBE0": 2.04, "HISS": 2.05, "HSE06, relaxed": 1.6}], "agreement": {"margin": 0.07, "all methods": {"on_each_member's_sign": {"agree": 2, "disagree": 0}, "on_each_pair's_order": {"agree": 0, "disagree": 0, "too_close_to_tell": 1}}, "HSE06 against r²SCAN": {"on_each_member's_sign": {"agree": 2, "disagree": 0}, "on_each_pair's_order": {"agree": 0, "disagree": 0, "too_close_to_tell": 1}, "mean_difference": 0.94, "mean_absolute_difference_as_percent_of_the_mean_size": 148.0, "mean_absolute_difference_in_changes_between_members_as_percent_of_their_mean_size": null}, "DD-PBE0 against r²SCAN": {"on_each_member's_sign": {"agree": 2, "disagree": 0}, "on_each_pair's_order": {"agree": 0, "disagree": 0, "too_close_to_tell": 1}, "mean_difference": 1.4, "mean_absolute_difference_as_percent_of_the_mean_size": 220.5, "mean_absolute_difference_in_changes_between_members_as_percent_of_their_mean_size": null}, "HISS against r²SCAN": {"on_each_member's_sign": {"agree": 2, "disagree": 0}, "on_each_pair's_order": {"agree": 0, "disagree": 0, "too_close_to_tell": 1}, "mean_difference": 1.43, "mean_absolute_difference_as_percent_of_the_mean_size": 226.0, "mean_absolute_difference_in_changes_between_members_as_percent_of_their_mean_size": null}, "HSE06, relaxed against r²SCAN": {"on_each_member's_sign": {"agree": 2, "disagree": 0}, "on_each_pair's_order": {"agree": 0, "disagree": 0, "too_close_to_tell": 1}, "mean_difference": 0.98, "mean_absolute_difference_as_percent_of_the_mean_size": 154.3, "mean_absolute_difference_in_changes_between_members_as_percent_of_their_mean_size": null}}}, {"quantity": "the mean over sites of the level (0/−1) over the valence edge, in eV", "methods_and_checks": ["Plane-wave PAW DFT in our DFT code, in periodic amorphous cells of about 72 metal atoms that a learned potential quenched and r²SCAN relaxed. r²SCAN found the structures, and the hybrids are single points there. DD-PBE0 has 1/ε∞ of exact exchange, and HISS is a double range-separated hybrid. Each site is an O that was chosen at random, apart from its cell's others. \"HSE06, relaxed\" is no single point, but has each structure converged again in HSE06. At each charge DFT relaxed starting structures about the site. Where a first round of those gave a form of the wanted sort, with an even number of electrons, a learned potential proposed more. The lowest form of that sort was taken, which needn't be the lowest in the cell. Where hops were searched, it then settled, step by step, into any lower minimum that it reaches with its charge kept, either over less than 0.2 eV or, if that minimum is no hop away, by a way no higher than its lowest hop. The film wasn't annealed about it. At −2 the added O is an oxide ion like the rest, and is taken to be the one that is left over when all O are matched to the perfect film's sites by the least movement. At 0 two O are bonded, as a peroxide. The first starts lay within about 3.5 Å of the chosen O, and were followed wherever they relaxed to. The charge −1, which has one hole within 4.2 Å of the added O, was searched from their forms. A single hole counts as trapped if two atoms have at least 0.45 of its spin in r²SCAN, by Hirshfeld's moments. r²SCAN tends to spread a hole, and to distort the film too little about it. It may find none where a hybrid would, and the hybrids' single points may bind one too weakly. That, or a missed form, would make the correlation energy U too low. So a hole was also relaxed in HSE06 directly, with the metals pushed back from one O near the defect, and the spin set there. It began from r²SCAN's lowest minimum, or from the form with no hole, and r²SCAN's starts may include its result. In \"HSE06, relaxed\", levels and comparisons between sites take the lower of the two forms, unless that hole went over 4.2 Å away. Where it's over 0.1 eV the lower, those comparisons leave out the other methods' values that involve this charge, as a film's means always do. They leave out those values in every method where HSE06's hole didn't stay at the defect, and r²SCAN's lies over 0.2 eV above one that spread or went elsewhere. A formation energy has the Fermi level at the same method's conduction edge, counts O from ½O₂ at rest, and has Kumagai and Oba's correction for a charge's images. A level (q/q′) is the Fermi level at which those charges' lowest forms tie. Unless they say otherwise, levels are counted from the same method's conduction edge in the perfect cell, with its atoms at rest, so a positive one is in the band. The valence edge is that cell's highest filled level, and a level under it means that the holes would rather be in the band. Two charges' forms may lie at different places, and what is calculated from both then includes the energy of that move. A site that has no such form, as one that traps nothing, has no value. Two sites that lead to one form count once. The methods share their sites, so they can agree on a difference that is only the sites' scatter. At 30 sites of ten such defects in three compositions, r²SCAN's search was repeated with up to twice the starts and other random shakes. Of their 55 forms, 51 kept their energy within 0.05 eV. The other four differed by 0.3 to 0.5 eV (20 to 35% of r²SCAN's mean gap), two each way, so a search can miss a lower form. In cells four times as large, relaxed again in r²SCAN at the lower cutoff and with no new search, 55 formation energies moved by 0.13 eV, and 39 levels by 0.12 (root mean squares; both about 9% of that gap). Those of charged added O, of two holes and of two trapped electrons moved by up to 0.5. At the same structures, 16 r²SCAN levels differed in VASP by 0.04 eV, and 47 formation energies by 0.08 (root mean squares; 3 and 6% of that gap). From each method's conduction edge, 27 two-electron levels of added O, and of N, F or Cl in an O's place, lay on average 0.60 eV higher in r²SCAN than in the RPA with G₀W₀'s edge, and 0.42 higher in HSE06 (20 and 14% of G₀W₀'s gap). DD-PBE0's and HISS's differed from the RPA's by 2 and 4% of it (root mean squares). No energy or level of this defect in an amorphous film was compared with a measurement, so those and their trends with composition are unchecked. We found no sound measured energy of a peroxide of In, Ga or Zn. In crystals, the enthalpies of making Li₂O₂, SrO₂ and BaO₂ from their metals' oxides and O₂ were compared with measured ones, at 298 K and with r²SCAN's harmonic modes. HSE06's were too high by 0.29 eV for each added O (a root mean square; 49% of their size), which misses our bar of 0.2 eV, DD-PBE0's by 49%, HISS's by 41% and r²SCAN's by 27%. HSE06's changes between metals were off by 17% of the measured changes, within our bar of 50%. HSE06's gap of amorphous InGaZnO₄ is 21% under measured ones, and DD-PBE0's and HISS's are 8 to 9% over."], "members": [{"member": "In:Ga:Zn = 3:1:1, cooled at 10 K/ps", "note": "Over 16 of 16 sites, with a standard error of about 0.08. Hops were searched at 16 sites, which lets a form settle lower.", "HSE06, relaxed": 2.07}, {"member": "In:Ga:Zn = 3:2:1, cooled at 10 K/ps", "note": "Over 16 of 16 sites, with a standard error of about 0.07. Hops were searched at 16 sites, which lets a form settle lower.", "HSE06, relaxed": 2.01}]}, {"quantity": "the mean over sites of the level (−1/−2) over the valence edge, in eV", "methods_and_checks": ["Plane-wave PAW DFT in our DFT code, in periodic amorphous cells of about 72 metal atoms that a learned potential quenched and r²SCAN relaxed. r²SCAN found the structures, and the hybrids are single points there. DD-PBE0 has 1/ε∞ of exact exchange, and HISS is a double range-separated hybrid. Each site is an O that was chosen at random, apart from its cell's others. \"HSE06, relaxed\" is no single point, but has each structure converged again in HSE06. At each charge DFT relaxed starting structures about the site. Where a first round of those gave a form of the wanted sort, with an even number of electrons, a learned potential proposed more. The lowest form of that sort was taken, which needn't be the lowest in the cell. Where hops were searched, it then settled, step by step, into any lower minimum that it reaches with its charge kept, either over less than 0.2 eV or, if that minimum is no hop away, by a way no higher than its lowest hop. The film wasn't annealed about it. At −2 the added O is an oxide ion like the rest, and is taken to be the one that is left over when all O are matched to the perfect film's sites by the least movement. At 0 two O are bonded, as a peroxide. The first starts lay within about 3.5 Å of the chosen O, and were followed wherever they relaxed to. The charge −1, which has one hole within 4.2 Å of the added O, was searched from their forms. A single hole counts as trapped if two atoms have at least 0.45 of its spin in r²SCAN, by Hirshfeld's moments. r²SCAN tends to spread a hole, and to distort the film too little about it. It may find none where a hybrid would, and the hybrids' single points may bind one too weakly. That, or a missed form, would make the correlation energy U too low. So a hole was also relaxed in HSE06 directly, with the metals pushed back from one O near the defect, and the spin set there. It began from r²SCAN's lowest minimum, or from the form with no hole, and r²SCAN's starts may include its result. In \"HSE06, relaxed\", levels and comparisons between sites take the lower of the two forms, unless that hole went over 4.2 Å away. Where it's over 0.1 eV the lower, those comparisons leave out the other methods' values that involve this charge, as a film's means always do. They leave out those values in every method where HSE06's hole didn't stay at the defect, and r²SCAN's lies over 0.2 eV above one that spread or went elsewhere. A formation energy has the Fermi level at the same method's conduction edge, counts O from ½O₂ at rest, and has Kumagai and Oba's correction for a charge's images. A level (q/q′) is the Fermi level at which those charges' lowest forms tie. Unless they say otherwise, levels are counted from the same method's conduction edge in the perfect cell, with its atoms at rest, so a positive one is in the band. The valence edge is that cell's highest filled level, and a level under it means that the holes would rather be in the band. Two charges' forms may lie at different places, and what is calculated from both then includes the energy of that move. A site that has no such form, as one that traps nothing, has no value. Two sites that lead to one form count once. The methods share their sites, so they can agree on a difference that is only the sites' scatter. At 30 sites of ten such defects in three compositions, r²SCAN's search was repeated with up to twice the starts and other random shakes. Of their 55 forms, 51 kept their energy within 0.05 eV. The other four differed by 0.3 to 0.5 eV (20 to 35% of r²SCAN's mean gap), two each way, so a search can miss a lower form. In cells four times as large, relaxed again in r²SCAN at the lower cutoff and with no new search, 55 formation energies moved by 0.13 eV, and 39 levels by 0.12 (root mean squares; both about 9% of that gap). Those of charged added O, of two holes and of two trapped electrons moved by up to 0.5. At the same structures, 16 r²SCAN levels differed in VASP by 0.04 eV, and 47 formation energies by 0.08 (root mean squares; 3 and 6% of that gap). From each method's conduction edge, 27 two-electron levels of added O, and of N, F or Cl in an O's place, lay on average 0.60 eV higher in r²SCAN than in the RPA with G₀W₀'s edge, and 0.42 higher in HSE06 (20 and 14% of G₀W₀'s gap). DD-PBE0's and HISS's differed from the RPA's by 2 and 4% of it (root mean squares). No energy or level of this defect in an amorphous film was compared with a measurement, so those and their trends with composition are unchecked. We found no sound measured energy of a peroxide of In, Ga or Zn. In crystals, the enthalpies of making Li₂O₂, SrO₂ and BaO₂ from their metals' oxides and O₂ were compared with measured ones, at 298 K and with r²SCAN's harmonic modes. HSE06's were too high by 0.29 eV for each added O (a root mean square; 49% of their size), which misses our bar of 0.2 eV, DD-PBE0's by 49%, HISS's by 41% and r²SCAN's by 27%. HSE06's changes between metals were off by 17% of the measured changes, within our bar of 50%. HSE06's gap of amorphous InGaZnO₄ is 21% under measured ones, and DD-PBE0's and HISS's are 8 to 9% over."], "members": [{"member": "In:Ga:Zn = 3:1:1, cooled at 10 K/ps", "note": "Over 16 of 16 sites, with a standard error of about 0.06. Hops were searched at 16 sites, which lets a form settle lower.", "HSE06, relaxed": 1.19}, {"member": "In:Ga:Zn = 3:2:1, cooled at 10 K/ps", "note": "Over 14 of 16 sites, with a standard error of about 0.06. Hops were searched at 16 sites, which lets a form settle lower.", "HSE06, relaxed": 1.18}]}, {"quantity": "the mean over sites of the correlation energy U, which is the second electron's level less the first's, in eV", "methods_and_checks": ["Plane-wave PAW DFT in our DFT code, in periodic amorphous cells of about 72 metal atoms that a learned potential quenched and r²SCAN relaxed. r²SCAN found the structures, and the hybrids are single points there. DD-PBE0 has 1/ε∞ of exact exchange, and HISS is a double range-separated hybrid. Each site is an O that was chosen at random, apart from its cell's others. \"HSE06, relaxed\" is no single point, but has each structure converged again in HSE06. At each charge DFT relaxed starting structures about the site. Where a first round of those gave a form of the wanted sort, with an even number of electrons, a learned potential proposed more. The lowest form of that sort was taken, which needn't be the lowest in the cell. Where hops were searched, it then settled, step by step, into any lower minimum that it reaches with its charge kept, either over less than 0.2 eV or, if that minimum is no hop away, by a way no higher than its lowest hop. The film wasn't annealed about it. At −2 the added O is an oxide ion like the rest, and is taken to be the one that is left over when all O are matched to the perfect film's sites by the least movement. At 0 two O are bonded, as a peroxide. The first starts lay within about 3.5 Å of the chosen O, and were followed wherever they relaxed to. The charge −1, which has one hole within 4.2 Å of the added O, was searched from their forms. A single hole counts as trapped if two atoms have at least 0.45 of its spin in r²SCAN, by Hirshfeld's moments. r²SCAN tends to spread a hole, and to distort the film too little about it. It may find none where a hybrid would, and the hybrids' single points may bind one too weakly. That, or a missed form, would make the correlation energy U too low. So a hole was also relaxed in HSE06 directly, with the metals pushed back from one O near the defect, and the spin set there. It began from r²SCAN's lowest minimum, or from the form with no hole, and r²SCAN's starts may include its result. In \"HSE06, relaxed\", levels and comparisons between sites take the lower of the two forms, unless that hole went over 4.2 Å away. Where it's over 0.1 eV the lower, those comparisons leave out the other methods' values that involve this charge, as a film's means always do. They leave out those values in every method where HSE06's hole didn't stay at the defect, and r²SCAN's lies over 0.2 eV above one that spread or went elsewhere. A formation energy has the Fermi level at the same method's conduction edge, counts O from ½O₂ at rest, and has Kumagai and Oba's correction for a charge's images. A level (q/q′) is the Fermi level at which those charges' lowest forms tie. Unless they say otherwise, levels are counted from the same method's conduction edge in the perfect cell, with its atoms at rest, so a positive one is in the band. The valence edge is that cell's highest filled level, and a level under it means that the holes would rather be in the band. Two charges' forms may lie at different places, and what is calculated from both then includes the energy of that move. A site that has no such form, as one that traps nothing, has no value. Two sites that lead to one form count once. The methods share their sites, so they can agree on a difference that is only the sites' scatter. At 30 sites of ten such defects in three compositions, r²SCAN's search was repeated with up to twice the starts and other random shakes. Of their 55 forms, 51 kept their energy within 0.05 eV. The other four differed by 0.3 to 0.5 eV (20 to 35% of r²SCAN's mean gap), two each way, so a search can miss a lower form. In cells four times as large, relaxed again in r²SCAN at the lower cutoff and with no new search, 55 formation energies moved by 0.13 eV, and 39 levels by 0.12 (root mean squares; both about 9% of that gap). Those of charged added O, of two holes and of two trapped electrons moved by up to 0.5. At the same structures, 16 r²SCAN levels differed in VASP by 0.04 eV, and 47 formation energies by 0.08 (root mean squares; 3 and 6% of that gap). From each method's conduction edge, 27 two-electron levels of added O, and of N, F or Cl in an O's place, lay on average 0.60 eV higher in r²SCAN than in the RPA with G₀W₀'s edge, and 0.42 higher in HSE06 (20 and 14% of G₀W₀'s gap). DD-PBE0's and HISS's differed from the RPA's by 2 and 4% of it (root mean squares). No energy or level of this defect in an amorphous film was compared with a measurement, so those and their trends with composition are unchecked. We found no sound measured energy of a peroxide of In, Ga or Zn. In crystals, the enthalpies of making Li₂O₂, SrO₂ and BaO₂ from their metals' oxides and O₂ were compared with measured ones, at 298 K and with r²SCAN's harmonic modes. HSE06's were too high by 0.29 eV for each added O (a root mean square; 49% of their size), which misses our bar of 0.2 eV, DD-PBE0's by 49%, HISS's by 41% and r²SCAN's by 27%. HSE06's changes between metals were off by 17% of the measured changes, within our bar of 50%. HSE06's gap of amorphous InGaZnO₄ is 21% under measured ones, and DD-PBE0's and HISS's are 8 to 9% over."], "members": [{"member": "In:Ga:Zn = 3:1:1, cooled at 10 K/ps", "note": "Over 16 of 16 sites, with a standard error of about 0.10. Hops were searched at 16 sites, which lets a form settle lower.", "HSE06, relaxed": -0.88}, {"member": "In:Ga:Zn = 3:2:1, cooled at 10 K/ps", "note": "Over 16 of 16 sites, with a standard error of about 0.09. Hops were searched at 16 sites, which lets a form settle lower.", "HSE06, relaxed": -0.82}]}, {"quantity": "the mean over sites of the formation energy at charge 0, in eV", "methods_and_checks": ["Plane-wave PAW DFT in our DFT code, in periodic amorphous cells of about 72 metal atoms that a learned potential quenched and r²SCAN relaxed. r²SCAN found the structures, and the hybrids are single points there. DD-PBE0 has 1/ε∞ of exact exchange, and HISS is a double range-separated hybrid. Each site is an O that was chosen at random, apart from its cell's others. \"HSE06, relaxed\" is no single point, but has each structure converged again in HSE06. At each charge DFT relaxed starting structures about the site. Where a first round of those gave a form of the wanted sort, with an even number of electrons, a learned potential proposed more. The lowest form of that sort was taken, which needn't be the lowest in the cell. Where hops were searched, it then settled, step by step, into any lower minimum that it reaches with its charge kept, either over less than 0.2 eV or, if that minimum is no hop away, by a way no higher than its lowest hop. The film wasn't annealed about it. At −2 the added O is an oxide ion like the rest, and is taken to be the one that is left over when all O are matched to the perfect film's sites by the least movement. At 0 two O are bonded, as a peroxide. The first starts lay within about 3.5 Å of the chosen O, and were followed wherever they relaxed to. The charge −1, which has one hole within 4.2 Å of the added O, was searched from their forms. A single hole counts as trapped if two atoms have at least 0.45 of its spin in r²SCAN, by Hirshfeld's moments. r²SCAN tends to spread a hole, and to distort the film too little about it. It may find none where a hybrid would, and the hybrids' single points may bind one too weakly. That, or a missed form, would make the correlation energy U too low. So a hole was also relaxed in HSE06 directly, with the metals pushed back from one O near the defect, and the spin set there. It began from r²SCAN's lowest minimum, or from the form with no hole, and r²SCAN's starts may include its result. In \"HSE06, relaxed\", levels and comparisons between sites take the lower of the two forms, unless that hole went over 4.2 Å away. Where it's over 0.1 eV the lower, those comparisons leave out the other methods' values that involve this charge, as a film's means always do. They leave out those values in every method where HSE06's hole didn't stay at the defect, and r²SCAN's lies over 0.2 eV above one that spread or went elsewhere. A formation energy has the Fermi level at the same method's conduction edge, counts O from ½O₂ at rest, and has Kumagai and Oba's correction for a charge's images. A level (q/q′) is the Fermi level at which those charges' lowest forms tie. Unless they say otherwise, levels are counted from the same method's conduction edge in the perfect cell, with its atoms at rest, so a positive one is in the band. The valence edge is that cell's highest filled level, and a level under it means that the holes would rather be in the band. Two charges' forms may lie at different places, and what is calculated from both then includes the energy of that move. A site that has no such form, as one that traps nothing, has no value. Two sites that lead to one form count once. The methods share their sites, so they can agree on a difference that is only the sites' scatter. At 30 sites of ten such defects in three compositions, r²SCAN's search was repeated with up to twice the starts and other random shakes. Of their 55 forms, 51 kept their energy within 0.05 eV. The other four differed by 0.3 to 0.5 eV (20 to 35% of r²SCAN's mean gap), two each way, so a search can miss a lower form. In cells four times as large, relaxed again in r²SCAN at the lower cutoff and with no new search, 55 formation energies moved by 0.13 eV, and 39 levels by 0.12 (root mean squares; both about 9% of that gap). Those of charged added O, of two holes and of two trapped electrons moved by up to 0.5. At the same structures, 16 r²SCAN levels differed in VASP by 0.04 eV, and 47 formation energies by 0.08 (root mean squares; 3 and 6% of that gap). From each method's conduction edge, 27 two-electron levels of added O, and of N, F or Cl in an O's place, lay on average 0.60 eV higher in r²SCAN than in the RPA with G₀W₀'s edge, and 0.42 higher in HSE06 (20 and 14% of G₀W₀'s gap). DD-PBE0's and HISS's differed from the RPA's by 2 and 4% of it (root mean squares). No energy or level of this defect in an amorphous film was compared with a measurement, so those and their trends with composition are unchecked. We found no sound measured energy of a peroxide of In, Ga or Zn. In crystals, the enthalpies of making Li₂O₂, SrO₂ and BaO₂ from their metals' oxides and O₂ were compared with measured ones, at 298 K and with r²SCAN's harmonic modes. HSE06's were too high by 0.29 eV for each added O (a root mean square; 49% of their size), which misses our bar of 0.2 eV, DD-PBE0's by 49%, HISS's by 41% and r²SCAN's by 27%. HSE06's changes between metals were off by 17% of the measured changes, within our bar of 50%. HSE06's gap of amorphous InGaZnO₄ is 21% under measured ones, and DD-PBE0's and HISS's are 8 to 9% over."], "members": [{"member": "In:Ga:Zn = 3:1:1, cooled at 10 K/ps", "note": "Over 16 of 16 sites, with a standard error of about 0.06. Hops were searched at 16 sites, which lets a form settle lower.", "r²SCAN": 0.64, "HSE06": 0.79, "DD-PBE0": 0.78, "HISS": 0.66, "HSE06, relaxed": 0.78}, {"member": "In:Ga:Zn = 3:2:1, cooled at 10 K/ps", "note": "Over 16 of 16 sites, with a standard error of about 0.06. Hops were searched at 16 sites, which lets a form settle lower.", "r²SCAN": 0.74, "HSE06": 0.9, "DD-PBE0": 0.89, "HISS": 0.8, "HSE06, relaxed": 0.9}], "agreement": {"margin": 0.08, "all methods": {"on_each_member's_sign": {"agree": 2, "disagree": 0}, "on_each_pair's_order": {"agree": 1, "disagree": 0}}, "HSE06 against r²SCAN": {"on_each_member's_sign": {"agree": 2, "disagree": 0}, "on_each_pair's_order": {"agree": 1, "disagree": 0}, "mean_difference": 0.155, "mean_absolute_difference_as_percent_of_the_mean_size": 22.5, "mean_absolute_difference_in_changes_between_members_as_percent_of_their_mean_size": 10.0}, "DD-PBE0 against r²SCAN": {"on_each_member's_sign": {"agree": 2, "disagree": 0}, "on_each_pair's_order": {"agree": 1, "disagree": 0}, "mean_difference": 0.145, "mean_absolute_difference_as_percent_of_the_mean_size": 21.0, "mean_absolute_difference_in_changes_between_members_as_percent_of_their_mean_size": 10.0}, "HISS against r²SCAN": {"on_each_member's_sign": {"agree": 2, "disagree": 0}, "on_each_pair's_order": {"agree": 1, "disagree": 0}, "mean_difference": 0.04, "mean_absolute_difference_as_percent_of_the_mean_size": 5.8, "mean_absolute_difference_in_changes_between_members_as_percent_of_their_mean_size": 40.0}, "HSE06, relaxed against r²SCAN": {"on_each_member's_sign": {"agree": 2, "disagree": 0}, "on_each_pair's_order": {"agree": 1, "disagree": 0}, "mean_difference": 0.15, "mean_absolute_difference_as_percent_of_the_mean_size": 21.7, "mean_absolute_difference_in_changes_between_members_as_percent_of_their_mean_size": 20.0}}}, {"quantity": "the mean over sites of the formation energy at charge −1, in eV", "methods_and_checks": ["Plane-wave PAW DFT in our DFT code, in periodic amorphous cells of about 72 metal atoms that a learned potential quenched and r²SCAN relaxed. r²SCAN found the structures, and the hybrids are single points there. DD-PBE0 has 1/ε∞ of exact exchange, and HISS is a double range-separated hybrid. Each site is an O that was chosen at random, apart from its cell's others. \"HSE06, relaxed\" is no single point, but has each structure converged again in HSE06. At each charge DFT relaxed starting structures about the site. Where a first round of those gave a form of the wanted sort, with an even number of electrons, a learned potential proposed more. The lowest form of that sort was taken, which needn't be the lowest in the cell. Where hops were searched, it then settled, step by step, into any lower minimum that it reaches with its charge kept, either over less than 0.2 eV or, if that minimum is no hop away, by a way no higher than its lowest hop. The film wasn't annealed about it. At −2 the added O is an oxide ion like the rest, and is taken to be the one that is left over when all O are matched to the perfect film's sites by the least movement. At 0 two O are bonded, as a peroxide. The first starts lay within about 3.5 Å of the chosen O, and were followed wherever they relaxed to. The charge −1, which has one hole within 4.2 Å of the added O, was searched from their forms. A single hole counts as trapped if two atoms have at least 0.45 of its spin in r²SCAN, by Hirshfeld's moments. r²SCAN tends to spread a hole, and to distort the film too little about it. It may find none where a hybrid would, and the hybrids' single points may bind one too weakly. That, or a missed form, would make the correlation energy U too low. So a hole was also relaxed in HSE06 directly, with the metals pushed back from one O near the defect, and the spin set there. It began from r²SCAN's lowest minimum, or from the form with no hole, and r²SCAN's starts may include its result. In \"HSE06, relaxed\", levels and comparisons between sites take the lower of the two forms, unless that hole went over 4.2 Å away. Where it's over 0.1 eV the lower, those comparisons leave out the other methods' values that involve this charge, as a film's means always do. They leave out those values in every method where HSE06's hole didn't stay at the defect, and r²SCAN's lies over 0.2 eV above one that spread or went elsewhere. A formation energy has the Fermi level at the same method's conduction edge, counts O from ½O₂ at rest, and has Kumagai and Oba's correction for a charge's images. A level (q/q′) is the Fermi level at which those charges' lowest forms tie. Unless they say otherwise, levels are counted from the same method's conduction edge in the perfect cell, with its atoms at rest, so a positive one is in the band. The valence edge is that cell's highest filled level, and a level under it means that the holes would rather be in the band. Two charges' forms may lie at different places, and what is calculated from both then includes the energy of that move. A site that has no such form, as one that traps nothing, has no value. Two sites that lead to one form count once. The methods share their sites, so they can agree on a difference that is only the sites' scatter. At 30 sites of ten such defects in three compositions, r²SCAN's search was repeated with up to twice the starts and other random shakes. Of their 55 forms, 51 kept their energy within 0.05 eV. The other four differed by 0.3 to 0.5 eV (20 to 35% of r²SCAN's mean gap), two each way, so a search can miss a lower form. In cells four times as large, relaxed again in r²SCAN at the lower cutoff and with no new search, 55 formation energies moved by 0.13 eV, and 39 levels by 0.12 (root mean squares; both about 9% of that gap). Those of charged added O, of two holes and of two trapped electrons moved by up to 0.5. At the same structures, 16 r²SCAN levels differed in VASP by 0.04 eV, and 47 formation energies by 0.08 (root mean squares; 3 and 6% of that gap). From each method's conduction edge, 27 two-electron levels of added O, and of N, F or Cl in an O's place, lay on average 0.60 eV higher in r²SCAN than in the RPA with G₀W₀'s edge, and 0.42 higher in HSE06 (20 and 14% of G₀W₀'s gap). DD-PBE0's and HISS's differed from the RPA's by 2 and 4% of it (root mean squares). No energy or level of this defect in an amorphous film was compared with a measurement, so those and their trends with composition are unchecked. We found no sound measured energy of a peroxide of In, Ga or Zn. In crystals, the enthalpies of making Li₂O₂, SrO₂ and BaO₂ from their metals' oxides and O₂ were compared with measured ones, at 298 K and with r²SCAN's harmonic modes. HSE06's were too high by 0.29 eV for each added O (a root mean square; 49% of their size), which misses our bar of 0.2 eV, DD-PBE0's by 49%, HISS's by 41% and r²SCAN's by 27%. HSE06's changes between metals were off by 17% of the measured changes, within our bar of 50%. HSE06's gap of amorphous InGaZnO₄ is 21% under measured ones, and DD-PBE0's and HISS's are 8 to 9% over."], "members": [{"member": "In:Ga:Zn = 3:1:1, cooled at 10 K/ps", "note": "Over 16 of 16 sites, with a standard error of about 0.06. Hops were searched at 16 sites, which lets a form settle lower.", "HSE06, relaxed": 0.56}, {"member": "In:Ga:Zn = 3:2:1, cooled at 10 K/ps", "note": "Over 14 of 16 sites, with a standard error of about 0.04. Hops were searched at 16 sites, which lets a form settle lower.", "HSE06, relaxed": 0.42}]}, {"quantity": "the mean over sites of the formation energy at charge −2, in eV", "methods_and_checks": ["Plane-wave PAW DFT in our DFT code, in periodic amorphous cells of about 72 metal atoms that a learned potential quenched and r²SCAN relaxed. r²SCAN found the structures, and the hybrids are single points there. DD-PBE0 has 1/ε∞ of exact exchange, and HISS is a double range-separated hybrid. Each site is an O that was chosen at random, apart from its cell's others. \"HSE06, relaxed\" is no single point, but has each structure converged again in HSE06. At each charge DFT relaxed starting structures about the site. Where a first round of those gave a form of the wanted sort, with an even number of electrons, a learned potential proposed more. The lowest form of that sort was taken, which needn't be the lowest in the cell. Where hops were searched, it then settled, step by step, into any lower minimum that it reaches with its charge kept, either over less than 0.2 eV or, if that minimum is no hop away, by a way no higher than its lowest hop. The film wasn't annealed about it. At −2 the added O is an oxide ion like the rest, and is taken to be the one that is left over when all O are matched to the perfect film's sites by the least movement. At 0 two O are bonded, as a peroxide. The first starts lay within about 3.5 Å of the chosen O, and were followed wherever they relaxed to. The charge −1, which has one hole within 4.2 Å of the added O, was searched from their forms. A single hole counts as trapped if two atoms have at least 0.45 of its spin in r²SCAN, by Hirshfeld's moments. r²SCAN tends to spread a hole, and to distort the film too little about it. It may find none where a hybrid would, and the hybrids' single points may bind one too weakly. That, or a missed form, would make the correlation energy U too low. So a hole was also relaxed in HSE06 directly, with the metals pushed back from one O near the defect, and the spin set there. It began from r²SCAN's lowest minimum, or from the form with no hole, and r²SCAN's starts may include its result. In \"HSE06, relaxed\", levels and comparisons between sites take the lower of the two forms, unless that hole went over 4.2 Å away. Where it's over 0.1 eV the lower, those comparisons leave out the other methods' values that involve this charge, as a film's means always do. They leave out those values in every method where HSE06's hole didn't stay at the defect, and r²SCAN's lies over 0.2 eV above one that spread or went elsewhere. A formation energy has the Fermi level at the same method's conduction edge, counts O from ½O₂ at rest, and has Kumagai and Oba's correction for a charge's images. A level (q/q′) is the Fermi level at which those charges' lowest forms tie. Unless they say otherwise, levels are counted from the same method's conduction edge in the perfect cell, with its atoms at rest, so a positive one is in the band. The valence edge is that cell's highest filled level, and a level under it means that the holes would rather be in the band. Two charges' forms may lie at different places, and what is calculated from both then includes the energy of that move. A site that has no such form, as one that traps nothing, has no value. Two sites that lead to one form count once. The methods share their sites, so they can agree on a difference that is only the sites' scatter. At 30 sites of ten such defects in three compositions, r²SCAN's search was repeated with up to twice the starts and other random shakes. Of their 55 forms, 51 kept their energy within 0.05 eV. The other four differed by 0.3 to 0.5 eV (20 to 35% of r²SCAN's mean gap), two each way, so a search can miss a lower form. In cells four times as large, relaxed again in r²SCAN at the lower cutoff and with no new search, 55 formation energies moved by 0.13 eV, and 39 levels by 0.12 (root mean squares; both about 9% of that gap). Those of charged added O, of two holes and of two trapped electrons moved by up to 0.5. At the same structures, 16 r²SCAN levels differed in VASP by 0.04 eV, and 47 formation energies by 0.08 (root mean squares; 3 and 6% of that gap). From each method's conduction edge, 27 two-electron levels of added O, and of N, F or Cl in an O's place, lay on average 0.60 eV higher in r²SCAN than in the RPA with G₀W₀'s edge, and 0.42 higher in HSE06 (20 and 14% of G₀W₀'s gap). DD-PBE0's and HISS's differed from the RPA's by 2 and 4% of it (root mean squares). No energy or level of this defect in an amorphous film was compared with a measurement, so those and their trends with composition are unchecked. We found no sound measured energy of a peroxide of In, Ga or Zn. In crystals, the enthalpies of making Li₂O₂, SrO₂ and BaO₂ from their metals' oxides and O₂ were compared with measured ones, at 298 K and with r²SCAN's harmonic modes. HSE06's were too high by 0.29 eV for each added O (a root mean square; 49% of their size), which misses our bar of 0.2 eV, DD-PBE0's by 49%, HISS's by 41% and r²SCAN's by 27%. HSE06's changes between metals were off by 17% of the measured changes, within our bar of 50%. HSE06's gap of amorphous InGaZnO₄ is 21% under measured ones, and DD-PBE0's and HISS's are 8 to 9% over."], "members": [{"member": "In:Ga:Zn = 3:1:1, cooled at 10 K/ps", "note": "Over 16 of 16 sites, with a standard error of about 0.10. Hops were searched at 16 sites, which lets a form settle lower.", "r²SCAN": -0.39, "HSE06": -0.46, "DD-PBE0": -1.16, "HISS": -1.41, "HSE06, relaxed": -0.55}, {"member": "In:Ga:Zn = 3:2:1, cooled at 10 K/ps", "note": "Over 15 of 16 sites, with a standard error of about 0.07. Hops were searched at 16 sites, which lets a form settle lower.", "r²SCAN": -0.7, "HSE06": -0.82, "DD-PBE0": -1.58, "HISS": -1.79, "HSE06, relaxed": -0.9}], "agreement": {"margin": 0.14, "all methods": {"on_each_member's_sign": {"agree": 2, "disagree": 0}, "on_each_pair's_order": {"agree": 1, "disagree": 0}}, "HSE06 against r²SCAN": {"on_each_member's_sign": {"agree": 2, "disagree": 0}, "on_each_pair's_order": {"agree": 1, "disagree": 0}, "mean_difference": -0.095, "mean_absolute_difference_as_percent_of_the_mean_size": 17.4, "mean_absolute_difference_in_changes_between_members_as_percent_of_their_mean_size": 16.1}, "DD-PBE0 against r²SCAN": {"on_each_member's_sign": {"agree": 2, "disagree": 0}, "on_each_pair's_order": {"agree": 1, "disagree": 0}, "mean_difference": -0.825, "mean_absolute_difference_as_percent_of_the_mean_size": 151.4, "mean_absolute_difference_in_changes_between_members_as_percent_of_their_mean_size": 35.5}, "HISS against r²SCAN": {"on_each_member's_sign": {"agree": 2, "disagree": 0}, "on_each_pair's_order": {"agree": 1, "disagree": 0}, "mean_difference": -1.06, "mean_absolute_difference_as_percent_of_the_mean_size": 193.6, "mean_absolute_difference_in_changes_between_members_as_percent_of_their_mean_size": 22.6}, "HSE06, relaxed against r²SCAN": {"on_each_member's_sign": {"agree": 2, "disagree": 0}, "on_each_pair's_order": {"agree": 1, "disagree": 0}, "mean_difference": -0.18, "mean_absolute_difference_as_percent_of_the_mean_size": 33.0, "mean_absolute_difference_in_changes_between_members_as_percent_of_their_mean_size": 12.9}}}]}